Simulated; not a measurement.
{"formula": "ScGeTe3", "space_group": "P2_1/m", "property": "orbital make-up of the electronic states", "method": {"name": "r²SCAN+rVV10, with Löwdin's projections of the states", "program": "our DFT code", "known_error": "In our tests on 61 crystals, our DFT code and VASP agreed within 0.05 eV on a centre and 1 point on a share nine times in ten, but another choice of orbitals often changes a share by 10 to 60% of itself, and typically moves a centre by 0.1 eV, or by 0.3 for an early metal's d and 0.7 for a metal's p."}, "notes": ["Our DFT code projects the states on free atoms' orbitals, made orthogonal by Löwdin's method, and our own script averages over energy, so counts and shares are approximate.", "A shell's centre is the mean energy of the middle 80% of its filled states, over all its element's atoms, and its marks are the means around their 10% and 90% points. Its count includes its share of the bonds, so a formally empty shell has one too.", "Energies are from the Fermi level, and states are counted down to −17 eV. A shell may have gaps between its marks, so its centre is a mean and needn't be a level. Weight in a distant band can pull a mark far out, and the centre too.", "Densities of states are of both spins, and are converged to about 5%, except beside narrow peaks and in dips. Those at the Fermi level are averaged over about 0.1 eV, so beside a steep edge they take in its tail.", "The rest of the states lies in shells that aren't named, such as most elements' outer s, or in no orbital, as between the atoms. Most metals' empty p shells aren't projected on, so their neighbours' counts and shares take in part of that weight.", "The d shell of Sc is wide enough to take in part of the neighbours' states, so its weight in the filled states and at the Fermi level can be too high.", "These states are calculated without spin–orbit coupling, which would split Te 5p."], "structure": {"cell": {"a": 7.314, "b": 3.952, "c": 10.271, "beta": 92.07}, "sites": [["Sc", "2e", 0.0723, 0.25, 0.3333], ["Ge", "2e", 0.4134, 0.25, 0.7159], ["Te", "2e", 0.0941, 0.25, 0.8391], ["Te", "2e", 0.392, 0.25, 0.1613], ["Te", "2e", 0.7524, 0.25, 0.4933]], "relaxed_in": "r²SCAN+rVV10", "starting_structure": "a calculated one from the Alexandria database"}, "values": {"filled_shells": {"Sc 3d": {"electrons_per_atom": 1.7, "centre_eV": -1.93, "lower_mark_eV": null, "upper_mark_eV": -0.6}, "Ge 4s": {"electrons_per_atom": 1.7, "centre_eV": -7.65, "lower_mark_eV": -12.0, "upper_mark_eV": -1.3}, "Ge 4p": {"electrons_per_atom": 2.3, "centre_eV": null, "lower_mark_eV": null, "upper_mark_eV": -1.1}, "Te 5s": {"electrons_per_atom": 1.8, "centre_eV": -10.76, "lower_mark_eV": -11.9, "upper_mark_eV": -7.3}, "Te 5p": {"electrons_per_atom": 4.4, "centre_eV": -2.22, "lower_mark_eV": -4.6, "upper_mark_eV": -0.7}}, "states_at_the_fermi_level_per_eV_per_atom": 0.37, "mean_states_per_eV_per_atom_in_ranges_from_the_fermi_level": {"−1.5 to 0 eV": 0.73, "−0.3 to 0 eV": 0.44, "0 to 0.3 eV": 0.38, "0 to 1.5 eV": 0.17}, "shares_at_the_fermi_level_percent": {"Te 5p": 61, "Sc 3d": 13, "Ge 4s": 11, "Ge 4p": 10, "Te 5s": 1, "the rest": 3}, "states_at_the_fermi_level_per_eV_per_atom_of_its_element": {"Sc 3d": 0.25, "Ge 4s": 0.21, "Ge 4p": 0.19, "Te 5s": 0.009, "Te 5p": 0.37}}, "ground_state": {"method": "r²SCAN+rVV10", "program": "our DFT code", "energy_above_hull_meV_per_atom": 72, "magnetic_order": "none"}, "notes_on_the_results": {"notes": ["Part of Ge 4p lies far down, among the s bands, which pull its lower mark down to −11.0 eV, and can pull its centre too, which comes out at −3.97 eV, so neither is given as a value.", "Part of Sc 3d lies far down, among the s bands, which pull its lower mark down to −6.9 eV, so that isn't given as a value.", "Within 1.5 eV of the Fermi level the density of states, per eV and atom and averaged over about 0.1 eV, is highest (1.16) at the lower end of that range. Unaveraged, it is under 0.002, as in a gap or a very light band, from about +1.02 to +1.22 eV."]}, "run_times": {"this_property": ["Our DFT code, r²SCAN+rVV10 single point with density of states (10 atoms, 180 k-points, 1,071-point k-mesh for the density of states): 55 s on 16 vCPUs (AMD EPYC)."]}}